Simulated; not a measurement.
{"formula": "Cs3Hg2CdF9", "space_group": "P-3m1", "property": "Bader charges", "method": {"name": "r²SCAN, with Bader's analysis of the density", "program": "our DFT code", "known_error": "In our tests on over 100 crystals, our DFT code's and VASP's mean charges of an element differed by 0.01 e in the median, and by about 0.3 e at most, in perchlorates, where our DFT code's match a calculation with all the electrons."}, "notes": ["A Bader charge is not an oxidation state: in a salt it's usually smaller, and in an alloy it also counts how the atoms share the space.", "Our own script averages the atoms' charges, and gives any maximum of the density on a bond between two like atoms of a non-metal or metalloid to those atoms.", "The values leave out spin–orbit coupling.", "The remaining notes are on the crystal's structure and ground state.", "The gap of a halide in r²SCAN is typically 25 to 35% too narrow, by our tests."], "values": {"mean_charges_e": {"Cs": 0.92, "Hg": 1.31, "Cd": 1.5, "F": -0.77}, "mean_basin_volumes_Å3": {"Cs": 32.9, "Hg": 17.5, "Cd": 13.9, "F": 15.0}}, "structure": {"cell": {"a": 6.432, "c": 7.88}, "sites": [["Cs", "1a", 0, 0, 0], ["Cs", "2d", "1/3", "2/3", 0.331], ["Hg", "2d", "1/3", "2/3", 0.828], ["Cd", "1b", 0, 0, 0.5], ["F", "3e", 0.5, 0, 0], ["F", "6i", 0.1634, 0.8366, 0.6624]], "relaxed_in": "r²SCAN", "starting_structure": "a calculated one from the Alexandria database"}, "ground_state": {"method": "r²SCAN", "program": "our DFT code", "energy_above_hull_meV_per_atom": 0, "magnetic_order": "none"}, "run_times": {"this_property": ["Our DFT code, r²SCAN single point with Bader charges (15 atoms, 144 k-points): 33 s on 4 vCPUs (Intel Xeon)."]}}